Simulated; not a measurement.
{"formula": "Fe6O7F5", "space_group": "C2", "property": "effective masses", "method": {"name": "r²SCAN+U without spin–orbit coupling or phonons, as the bare bands' conductivity masses, averaged over each edge's carriers at 300 K", "program": "The DFT code and BoltzTraP2 26.3.1", "known_error": "We have no test on magnets, whose masses depend strongly on the functional and the U."}, "notes": ["A carrier's mass is the harmonic mean over directions.", "The distance to the next band is the least at one k-point, among the states within 0.1 eV of the edge.", "A density-of-states mass is that of one band with both spins which would hold as many carriers.", "The moments are held in their order, which a real crystal may have lost at 300 K. Another order, even of nearly the same energy, can halve or double a heavy mass.", "These masses can depend strongly on the U, and with the same U two codes differed by a quarter in one of our tests. Real carriers in such a crystal may hop as small polarons, which are left out.", "Coordinates of k are in the reciprocal axes of the conventional cell.", "The remaining notes are on the crystal's structure and ground state.", "In our tests on oxides, the gap in r²SCAN with a U missed measured ones by 0.5 eV on average, and was about as often too wide as too narrow.", "r²SCAN+U can choose the wrong magnetic order, or give one to a crystal that really has none."], "caution": "Some of these results are doubtful; see the notes after them.", "values": {"electron_mass_mₑ": 1.6, "electron_masses_by_direction_mₑ": {"at 2° from [101]": 0.9, "along b": 1.4, "at 10° from [10−1]": 26}, "electron_density_of_states_mass_mₑ": 2.5, "effective_density_of_conduction_states_at_300_K_per_cm3": 1e+20, "conduction_bottom_at": "near k = (0.02, 0.41, 0.48)", "distance_to_the_next_conduction_band_of_its_spin_eV": 1.4, "distance_to_the_conduction_bottom_of_the_other_spin_eV": 1.21, "hole_mass_mₑ": 1.6, "hole_masses_by_direction_mₑ": {"along b": 0.91, "at 20° from the normal to the ab plane": 2.3, "at 9° from [10−1]": 3.4}, "hole_density_of_states_mass_mₑ": 1.8, "effective_density_of_valence_states_at_300_K_per_cm3": 5.9e+19, "valence_top_at": "zone-boundary point k = (0.5, 0.5, −0.5)", "distance_to_the_next_valence_band_of_its_spin_eV": 0.15, "distance_to_the_valence_top_of_the_other_spin_eV": 0.15}, "structure": {"cell": {"a": 9.09, "b": 6.402, "c": 7.495, "beta": 115.72}, "sites": [["Fe", "2a", 0, 0, 0], ["Fe", "2b", 0, 0.0325, 0.5], ["Fe", "4c", 0.1599, 0.5352, 0.6804], ["Fe", "4c", 0.1893, 0.539, 0.1497], ["O", "2a", 0, 0.7109, 0], ["O", "4c", 0.1515, 0.228, 0.6583], ["O", "4c", 0.1524, 0.8397, 0.6598], ["O", "4c", 0.227, 0.0282, 0.0395], ["F", "2a", 0, 0.3232, 0], ["F", "4c", 0.074, 0.5312, 0.3737], ["F", "4c", 0.1082, 0.0323, 0.2992]], "relaxed_in": "r²SCAN+U (U = 2.5 eV on Fe)", "starting_structure": "a calculated one from the Materials Project"}, "ground_state": {"method": "r²SCAN+U", "program": "dft", "energy_above_hull_meV_per_atom": 48, "magnetic_order": "ferrimagnetic"}, "notes_on_the_results": {"notes": ["The gap of these bands, 0.76 eV, is well under HSE06's, 1.81, but HSE06 can overstate the gaps of such compounds, so either may be the nearer."]}, "run_times": {"this_property": ["r²SCAN+U single point with band energies, 6 runs (18 atoms, 192 k-points, spin-polarised): from 20 s (bands at 1 k-point) to 1.7 min (bands at 320 k-points) on 16 vCPUs (AMD EPYC), summing to 5.8 min.", "BoltzTraP2, band interpolation and Boltzmann transport (18 atoms, 5 bands, 577 irreducible k-points): 8 s on 4 vCPUs (AMD EPYC).", "Together these used 93 vCPU-minutes."]}}